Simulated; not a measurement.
{"formula": "Sn(AsO4)F", "space_group": "Pnma", "property": "Seebeck coefficient against doping and temperature", "of": {"carriers": "holes"}, "method": {"name": "Boltzmann equation at a constant relaxation time, on r²SCAN's bands with spin–orbit coupling", "program": "The DFT code and BoltzTraP2 26.3.1", "known_error": "In our only tests with gaps over 1 eV in r²SCAN, on three oxides and TiCoSb, whose gaps reach 2.2 eV, it fell short of all 14 measured coefficients, typically by a third."}, "notes": ["BoltzTraP2 interpolated the bands from 85 k-points that symmetry leaves distinct, and misses further points near the edges by about 2 meV.", "Each mass is that of one parabolic band with as many holes and the same conductivity or Seebeck coefficient.", "The values without an axis are for grains of all orientations side by side.", "While one sign of carrier conducts, the coefficient depends on how the relaxation time changes with energy, and not on its length. The second set of values has scattering in proportion to the density of states, which in doped crystals missed measurements by more, nearly always falling short, and sometimes had the wrong sign.", "Doping only moves the Fermi level in the static crystal's bands, which is crude at 10²¹ per cm³. Phonon drag and polarons are left out, and whether the crystal can be so doped or so heated isn't calculated.", "The remaining notes are on the crystal's structure and ground state.", "The gap in r²SCAN is typically 20 to 30% too narrow, by our tests."], "caution": "Some of these results are doubtful; see the notes after them.", "values": {"net_doping_per_cm3": [1e+18, 1e+19, 1e+20, 1e+21], "seebeck_coefficient_microvolt_per_K": {"300 K": [695, 497, 305, 139], "600 K": [779, 581, 383, 189], "900 K": [816, 617, 419, 222]}, "seebeck_coefficient_with_scattering_by_density_of_states_microvolt_per_K": {"300 K": [592, 394, 204, 76], "600 K": [713, 515, 319, 139], "900 K": [768, 569, 372, 179]}, "seebeck_coefficient_by_axis_microvolt_per_K": {"a": {"300 K": [657, 459, 265, 90], "600 K": [760, 562, 365, 182], "900 K": [835, 637, 440, 252]}, "b": {"300 K": [716, 519, 326, 150], "600 K": [780, 582, 384, 184], "900 K": [806, 607, 409, 208]}, "c": {"300 K": [650, 452, 260, 111], "600 K": [782, 584, 388, 209], "900 K": [844, 645, 448, 256]}}, "conductivity_over_relaxation_time_1e18_per_ohm_m_s": {"300 K": [0.0073, 0.072, 0.7, 5.7], "600 K": [0.0049, 0.048, 0.48, 4.3], "900 K": [0.0035, 0.035, 0.35, 3.2]}, "conductivity_over_relaxation_time_by_axis_1e18_per_ohm_m_s": {"a": {"300 K": [0.0021, 0.02, 0.19, 1.2], "600 K": [0.001, 0.01, 0.1, 0.83], "900 K": [0.00075, 0.0075, 0.074, 0.68]}, "b": {"300 K": [0.015, 0.15, 1.4, 13], "600 K": [0.011, 0.11, 1.1, 9.8], "900 K": [0.0076, 0.076, 0.76, 6.9]}, "c": {"300 K": [0.0052, 0.051, 0.47, 2.9], "600 K": [0.0028, 0.028, 0.28, 2.4], "900 K": [0.0022, 0.022, 0.22, 2.1]}}, "fermi_level_below_the_valence_band_top_eV": {"300 K": [-0.14, -0.08, -0.02, 0.06], "600 K": [-0.35, -0.23, -0.11, 0.02], "900 K": [-0.59, -0.41, -0.23, -0.04]}, "conductivity_mass_in_electron_masses": {"300 K": [3.9, 3.9, 4.0, 4.9], "600 K": [5.8, 5.8, 5.9, 6.5], "900 K": [8.0, 8.0, 8.1, 8.7]}, "seebeck_mass_in_electron_masses": {"300 K": [4.8, 4.8, 4.9, 5.5], "600 K": [4.6, 4.6, 4.6, 4.4], "900 K": [4.0, 4.0, 4.0, 3.8]}, "highest_power_factor_over_relaxation_time_1e10_W_per_m_K2_s": {"300 K": 11, "600 K": 15, "900 K": 16}, "doping_at_that_power_factor_per_cm3": {"300 K": 8e+20, "600 K": 1e+21, "900 K": 1e+21}, "seebeck_coefficient_at_that_power_factor_microvolt_per_K": {"300 K": 157, "600 K": 189, "900 K": 222}, "gap_of_these_bands_eV": 3.01}, "structure": {"cell": {"a": 7.867, "b": 6.596, "c": 7.503}, "sites": [["Sn", "4c", 0.1234, 0.25, 0.2479], ["As", "4c", 0.3732, 0.25, 0.8711], ["O", "4c", 0.0532, 0.25, 0.5062], ["O", "4c", 0.1934, 0.25, 0.9911], ["O", "8d", 0.1262, 0.5519, 0.2312], ["F", "4c", 0.3732, 0.25, 0.3324]], "relaxed_in": "r²SCAN", "starting_structure": "a guess, made by putting other elements into another crystal's structure, and relaxing or resizing it with learned potentials"}, "ground_state": {"method": "r²SCAN", "program": "dft", "energy_above_hull_meV_per_atom": 0, "magnetic_order": "none"}, "notes_on_the_results": {"notes": ["The bands have a gap of 3.01 eV, against a gap of 3.00 eV without spin–orbit coupling.", "Within 0.3 eV of their top, the valence bands have maxima at Γ (one valley), at the zone-boundary point k = (0, 0, 0.5) (one valley, shared by 2 bands, 0.05 eV lower), at a point near k = (0.04, 0, 0.27) (2 valleys, 0.20 eV lower), at the zone-boundary point k = (0.5, 0, 0) (one valley, 0.27 eV lower) and further off at other points. Here k is in the reciprocal axes of the conventional cell. Valleys with a barrier of under 15 meV between them count as one.", "The highest power factor is sought among the dopings of 10¹⁷ to 10²¹ per cm³ that give the coefficient the carriers' own sign, and leave the Fermi level within 0.5 eV of the gap. At 600 and 900 K it is still rising at one of those limits."]}, "run_times": {"this_property": ["r²SCAN+SOC single point with band energies, 3 runs (28 atoms, 36 k-points): from 21 s (bands at 26 k-points) to 95 s (bands at 53 k-points) on 16 vCPUs, summing to 3.0 min.", "BoltzTraP2, band interpolation and Boltzmann transport (28 atoms, 20 bands, 85 irreducible k-points): 4 s on 4 vCPUs (Intel Xeon).", "BoltzTraP2, band interpolation and search for valleys (28 atoms, 20 bands, 85 irreducible k-points): 2 s on 4 vCPUs (Intel Xeon).", "Together these used 48 vCPU-minutes."]}}